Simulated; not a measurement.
{"formula": "BaWO4", "space_group": "P2_1/m", "property": "infrared spectrum", "method": {"name": "r²SCAN, from the harmonic vibrations at Γ and the Born charges", "program": "dft", "known_error": "In our tests of r²SCAN on 200 measured infrared and Raman lines of 41 crystals, half of the frequencies were within 1.6% and nine in ten within 7%, soft ones worst, but no intensity was compared with a measurement."}, "notes": ["By symmetry, the optical modes are 9Ag + 6Bg, seen in Raman spectra alone; and 8Au + 10Bu, seen in infrared spectra alone.", "Only a few kinds of bond are examined in naming a mode's motion, so it may also stretch others.", "The lines are at their harmonic, transverse frequencies, and a negative one is imaginary. Stability away from Γ wasn't calculated. Intensities are areas, averaged over directions and for a mole of the formula as it's written. A relative one has the largest as 100, and is null where symmetry forbids the line. Brackets give the direction of the field that is absorbed. Only the main shares of the kinetic energy are given.", "The values leave out spin–orbit coupling.", "The remaining notes are on the crystal's structure and ground state.", "The gap in r²SCAN is typically 20 to 30% too narrow, by our tests."], "caution": "Some of these results are doubtful; see the notes after them.", "values": {"infrared_active_lines": 18, "strongest_line_cm-1": null, "as_calculated_for_the_unstable_structure": {"strongest_line_cm-1": 657, "its_intensity_km_per_mol": 1165, "total_intensity_km_per_mol": 6840, "highest_polar_longitudinal_frequency_cm-1": 904, "lines": [{"frequency_cm-1": -63, "symmetry": "Au (∥ b)", "relative_intensity": 24, "raman_active": false, "kinetic_energy": "O 88%"}, {"frequency_cm-1": 74, "symmetry": "Ag", "relative_intensity": null, "raman_active": true, "kinetic_energy": "Ba 84%"}, {"frequency_cm-1": 82, "symmetry": "Ag", "relative_intensity": null, "raman_active": true, "kinetic_energy": "Ba 76%, W 18%"}, {"frequency_cm-1": 91, "symmetry": "Bu (⊥ b)", "relative_intensity": 10, "raman_active": false, "kinetic_energy": "Ba 63%, W 23%"}, {"frequency_cm-1": 93, "symmetry": "Bg", "relative_intensity": null, "raman_active": true, "kinetic_energy": "Ba 79%, W 18%"}, {"frequency_cm-1": 103, "symmetry": "Bu (⊥ b)", "relative_intensity": 5, "raman_active": false, "kinetic_energy": "Ba 57%, W 27%, O 16%"}, {"frequency_cm-1": 127, "symmetry": "Au (∥ b)", "relative_intensity": 7, "raman_active": false, "kinetic_energy": "Ba 40%, W 31%, O 29%"}, {"frequency_cm-1": 142, "symmetry": "Ag", "relative_intensity": null, "raman_active": true, "kinetic_energy": "W 57%, Ba 33%"}, {"frequency_cm-1": 170, "symmetry": "Bg", "relative_intensity": null, "raman_active": true, "kinetic_energy": "W 50%, O 30%, Ba 20%"}, {"frequency_cm-1": 178, "symmetry": "Ag", "relative_intensity": null, "raman_active": true, "kinetic_energy": "W 71%, O 25%"}, {"frequency_cm-1": 186, "symmetry": "Au (∥ b)", "relative_intensity": 56, "raman_active": false, "kinetic_energy": "O 87%"}, {"frequency_cm-1": 232, "symmetry": "Au (∥ b)", "relative_intensity": 40, "raman_active": false, "kinetic_energy": "O 95%"}, {"frequency_cm-1": 232, "symmetry": "Bu (⊥ b)", "relative_intensity": 1, "raman_active": false, "kinetic_energy": "O 89%"}, {"frequency_cm-1": 243, "symmetry": "Au (∥ b)", "relative_intensity": 19, "raman_active": false, "kinetic_energy": "O 94%"}, {"frequency_cm-1": 243, "symmetry": "Bg", "relative_intensity": null, "raman_active": true, "kinetic_energy": "O 99%"}, {"frequency_cm-1": 287, "symmetry": "Bu (⊥ b)", "relative_intensity": 21, "raman_active": false, "kinetic_energy": "O 93%"}, {"frequency_cm-1": 303, "symmetry": "Ag", "relative_intensity": null, "raman_active": true, "kinetic_energy": "O 85%"}, {"frequency_cm-1": 329, "symmetry": "Bg", "relative_intensity": null, "raman_active": true, "kinetic_energy": "O 92%"}, {"frequency_cm-1": 337, "symmetry": "Bu (⊥ b)", "relative_intensity": 42, "raman_active": false, "kinetic_energy": "O 80%, W 19%"}, {"frequency_cm-1": 352, "symmetry": "Au (∥ b)", "relative_intensity": 2, "raman_active": false, "kinetic_energy": "O 95%"}, {"frequency_cm-1": 357, "symmetry": "Bu (⊥ b)", "relative_intensity": 28, "raman_active": false, "kinetic_energy": "O 86%"}, {"frequency_cm-1": 373, "symmetry": "Bg", "relative_intensity": null, "raman_active": true, "kinetic_energy": "O 82%, W 17%"}, {"frequency_cm-1": 384, "symmetry": "Ag", "relative_intensity": null, "raman_active": true, "kinetic_energy": "O 90%"}, {"frequency_cm-1": 459, "symmetry": "Ag", "relative_intensity": null, "raman_active": true, "kinetic_energy": "O 94%"}, {"frequency_cm-1": 465, "symmetry": "Bu (⊥ b)", "relative_intensity": 32, "raman_active": false, "kinetic_energy": "O 99%"}, {"frequency_cm-1": 591, "symmetry": "Au (∥ b)", "relative_intensity": 76, "raman_active": false, "kinetic_energy": "O 100%", "motion": "stretches W–O"}, {"frequency_cm-1": 657, "symmetry": "Bu (⊥ b)", "relative_intensity": 100, "raman_active": false, "kinetic_energy": "O 95%", "motion": "stretches W–O"}, {"frequency_cm-1": 685, "symmetry": "Au (∥ b)", "relative_intensity": 43, "raman_active": false, "kinetic_energy": "O 94%", "motion": "stretches W–O"}, {"frequency_cm-1": 730, "symmetry": "Bg", "relative_intensity": null, "raman_active": true, "kinetic_energy": "O 93%", "motion": "stretches W–O"}, {"frequency_cm-1": 768, "symmetry": "Bu (⊥ b)", "relative_intensity": 82, "raman_active": false, "kinetic_energy": "O 94%", "motion": "stretches W–O"}, {"frequency_cm-1": 768, "symmetry": "Ag", "relative_intensity": null, "raman_active": true, "kinetic_energy": "O 92%", "motion": "stretches W–O"}, {"frequency_cm-1": 866, "symmetry": "Ag", "relative_intensity": null, "raman_active": true, "kinetic_energy": "O 96%", "motion": "stretches W–O"}, {"frequency_cm-1": 904, "symmetry": "Bu (⊥ b)", "relative_intensity": 0, "raman_active": false, "kinetic_energy": "O 100%", "motion": "stretches W–O"}]}}, "structure": {"cell": {"a": 4.336, "b": 5.689, "c": 7.541, "beta": 105.26}, "sites": [["Ba", "2e", 0.3186, 0.25, 0.6908], ["W", "2e", 0.1696, 0.25, 0.1836], ["O", "2a", 0, 0, 0], ["O", "2e", 0.5718, 0.25, 0.167], ["O", "4f", 0.1888, 0.0237, 0.3563]], "relaxed_in": "r²SCAN", "starting_structure": "a calculated one from the Materials Project"}, "ground_state": {"method": "r²SCAN", "program": "dft", "energy_above_hull_meV_per_atom": 85, "magnetic_order": "none"}, "notes_on_the_results": {"notes": ["The second strongest line, at 768 cm⁻¹, is 82% as strong as the strongest, so a small error could make them change places. No line or strength counts as a value, since the structure is unstable.", "The Born charges, as means over directions and each element's atoms, are 2.89 for Ba, 6.65 for W and −2.38 for O. A line's dipole needn't follow from the mean Born charges, since their principal values run from 5.08 to 8.13 for W and from −6.19 to −0.88 for O.", "An imaginary frequency means that in r²SCAN the crystal would distort along that vibration. Moving the atoms along the vibration at 63i cm⁻¹ would lower the space group to P2_1.", "The remaining notes are on the crystal's structure and ground state.", "The crystal lies 85 meV per atom above another structure of this formula, one from the Materials Project in space group I4_1/a."]}, "run_times": {"this_property": ["r²SCAN DFPT Γ-point phonons, permittivity and Born charges with their ground state (12 atoms, 90 k-points, further k-points of its own for the field's response): 19 s on 16 vCPUs (AMD EPYC)."]}}